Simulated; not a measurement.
{"formula": "MnGeO3", "space_group": "Pbca", "property": "relaxed structure and ground state", "method": {"name": "PBEsol", "program": "dft", "in_general": "The crystal is relaxed with density functional theory in a plane-wave PAW code, using PBEsol, a GGA functional, with spin. DFT starts from a learned potential's guess (PET-MAD or PET-OMat) where that lies near the starting structure, and from the starting structure too where the guess goes far. A few collinear magnetic orders are tried wherever a moment survives, and the relaxation keeps the starting symmetry unless such an order lowers it. All this is at 0 K, for perfectly ordered crystals, without zero-point energy, spin–orbit coupling, a Hubbard U or long-range dispersion forces."}, "caution": "Some of these results are doubtful; see the notes after them.", "structure": {"cell": {"a": 5.446, "b": 19.236, "c": 9.233}, "sites": [["Mn", "8c", 0.1355, 0.123, 0.1502], ["Mn", "8c", 0.1494, 0.1222, 0.508], ["Ge", "8c", 0.046, 0.729, 0.6578], ["Ge", "8c", 0.2002, 0.0288, 0.8354], ["O", "8c", 0.0309, 0.6799, 0.1634], ["O", "8c", 0.0503, 0.6893, 0.4881], ["O", "8c", 0.1172, 0.5563, 0.6808], ["O", "8c", 0.1749, 0.5703, 0.9851], ["O", "8c", 0.167, 0.1923, 0.718], ["O", "8c", 0.1963, 0.5629, 0.3358]], "relaxed_in": "PBEsol", "starting_structure": "a calculated one from the Materials Project", "before_relaxation": {"space_group": "Pbca", "cell": {"a": 5.474, "b": 19.251, "c": 9.21}, "sites": [["Mn", "8c", 0.1404, 0.1235, 0.1537], ["Mn", "8c", 0.1486, 0.1225, 0.5171], ["Ge", "8c", 0.0368, 0.7293, 0.6567], ["Ge", "8c", 0.1989, 0.0273, 0.8374], ["O", "8c", 0.0247, 0.6803, 0.16], ["O", "8c", 0.0458, 0.6894, 0.4887], ["O", "8c", 0.1146, 0.555, 0.6852], ["O", "8c", 0.1773, 0.5692, 0.9854], ["O", "8c", 0.1793, 0.1936, 0.7212], ["O", "8c", 0.1948, 0.5635, 0.3398]]}}, "values": {"volume_Å3_per_atom": 12.09, "density_g_per_cm3": 4.82, "formation_energy_eV_per_atom": -1.529, "band_gap_eV": 0.22, "least_direct_gap_eV": 0.23, "magnetic_order": "antiferromagnetic", "net_spin_moment_μB_per_formula_unit": 0.0, "largest_atomic_spin_moment_μB": 3.98}, "notes_on_the_results": {"notes": ["Relaxed MnGeO₃: space group Pbca, 80 atoms in the primitive cell, 12.09 Å³ per atom, 4.82 g/cm³", "Neighbours: Mn1 has 6 O at 2.07 to 2.26 Å [MnO₆ octahedron, angles 80 to 101°]. Mn2 has 6 O at 2.03 to 2.40 Å [MnO₆ octahedron, uneven bonds, angles 72 to 109°]. Ge1 and Ge2 have 4 O at 1.74 to 1.82 Å [GeO₄ tetrahedron, angles 95 to 118°]. O1 and O6 have 1 Ge at 1.75 to 1.76 Å and 3 Mn at 2.13 to 2.26 Å. O2 and O4 have 1 Ge at 1.74 Å and 2 Mn at 2.03 to 2.10 Å. O3 and O5 have 2 Ge at 1.78 to 1.82 Å (120 to 128° apart) and 1 Mn at 2.36 to 2.40 Å. The shortest Mn–Ge distance is 2.98 Å, Mn–Mn 3.02 Å and Ge–Ge 3.15 Å.", "Formation energy: −1.529 eV per atom, from α-Mn (space group I-43m, taken as ferrimagnetic, unlike the real metal), Ge (space group Fd-3m) and O₂ molecules.", "Magnetism: antiferromagnetic, with no net moment. Spins are opposed in all of the Mn1–Mn2 pairs at 3.02 Å and in all at 3.16 Å. The moments within atomic spheres, whose radii are about 0.4 of each atom's shortest bond and so grow with it, are Mn1 ±3.98, Mn2 ±3.93 μB.", "This is the lowest state found from 85 collinear starts. On the structure relaxed from parallel spins, rougher runs with fewer k-points give the states these energies in meV per Mn, by the share of pairs that are opposed: all of Mn1–Mn2 at 3.11 Å, all of Mn1–Mn1 at 3.27 Å and none of Mn1–Mn2 at 5.06 Å, −38; all of Mn1–Mn2 at 3.11 Å, all of Mn1–Mn1 at 3.27 Å and all of Mn1–Mn2 at 5.06 Å, −38; this order (all of Mn1–Mn2 at 3.11 Å, none of Mn1–Mn1 at 3.27 Å and none of Mn1–Mn2 at 5.06 Å), −38; parallel, 0. With each relaxed and with the full k-points, this state lies 44 meV per Mn below parallel spins. The order that is lowest in the list has no final run to set against this one, so the pattern of the opposed spins is in doubt. The list leaves out further states, from −38 up.", "Band gap (PBEsol): 0.22 eV, indirect, from the zone-boundary point k = (0, 0, 0.5) to Γ. The least direct gap is 0.23 eV, at Γ. Here k is in the reciprocal axes of the conventional cell."], "on_the_method": {"caveats": ["The order that is lowest in the list has no final run to set against this one, so the pattern of the opposed spins is in doubt."]}}, "run_times": {"this_calculation": ["The learned potential PET-OMat, first guess at the structure, which DFT may not use (80 atoms): 13 s on 4 vCPUs (AMD EPYC).", "PBEsol single point, 93 runs (spin-polarised): from 14 s to 4.1 min (both of those: 80 atoms, 12 k-points, light settings) on 16 vCPUs, summing to 90 min.", "PBEsol relaxation, 4 runs (80 atoms, spin-polarised): from 2.3 min (24 k-points, 6 steps) to 6.4 min (24 k-points, 5 steps) on 16 vCPUs (Intel Xeon), summing to 17 min.", "PBEsol single point with band energies, 2 runs (80 atoms, 40 k-points, spin-polarised): 4.7 min (bands at 44 k-points) and 6.8 min (bands at 8 k-points) on 16 vCPUs (Intel Xeon).", "Together these used 32 vCPU-hours."]}}